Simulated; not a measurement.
{"material": "amorphous SiO₂/largely crystalline HfO₂ with an oxide layer of 50% B and 50% Sc, at 10.9×10¹⁴ cations/cm²", "family": "thinner and thicker dipole layers between amorphous silica and largely crystalline hafnia", "design": {"dopant": "Sc", "codopant": "B", "share": 50, "cations": 12}, "added_cations_1e14_per_cm2": {"B": 5.44, "Sc": 5.44}, "method": "Learned potentials made this structure. NEP89 quenched the two films, and PET-MAD relaxed them, and then, with every mass set to 25 u, melted the middle of the stack at 5000 K, held it at 3200 K for 4.5 ps, cooled it to 1400 K in 9 ps and then to 100 K, and relaxed it. r²SCAN at 500 eV (PAW, Γ point, dipole correction) then relaxed it for up to 12 steps, towards 0.12 eV/Å. Atoms tagged 0 stayed where the potentials put them, and those tagged 2 moved as one body. The undoped stacks' and crystalline oxides' values were calculated beforehand in the DFT code, with the same PAW files. A threshold shift is the vacuum step of a blank, which is the same stack with a layer of HfO₂, less this stack's. The blank's layer has as many cations as this one. What HSE06 adds to the blank is taken from a blank with eight. No cell was tested for whether bonds still join the silica to the hafnia.", "check_against_measurements": "At this dose the method failed its check. With La, Al and Y, mean shifts from the blank were 0.37 V off, where predicting no shift gives 0.29, though the three came out in the measured order. From the stack with no layer, which wasn't the check's zero, they were 0.20 V off. The measured values were interpolated or scaled from other doses, and the other elements and quantities are unchecked at this one. No measured shift was compared for B. Measured with Sc alone, in other stacks: −0.05 V for a whole film of its oxide, with fixed charge taken out (Adachi et al., ECS Transactions 11(4), 157, 2007).", "limits": "There is no silicon channel, gate metal or fixed charge, and the layer was put at the interface by hand. The potentials have no explicit long-range electrostatics. PET-MAD's energies favour large dipoles more than r²SCAN's do, so it probably exaggerates differences between layers. The slab's free faces can set its gap. The melt's height is fixed by an assumed volume for each oxide, which the added thickness mostly repeats.", "note": "This is one small glass. Its step scatters from glass to glass by 0.6 to 1.2 V, depending on the layer, so only the mean of many is a prediction. A state's shares are as the DFT code divides it among the atoms, and another division would give other shares.", "zero_of_the_shifts": "The blank only adds HfO₂ to HfO₂, which should shift nothing, yet its vacuum step lies 0.41 ± 0.05 V from that of the stack with no layer, for an unknown cause. So the zero of these shifts is unsure by about that much, and those from the blank were mostly more negative than the measured ones. This layer's mean shift is negative from the blank and positive from the stack with no layer, so the calculation doesn't show which way it moves a threshold.", "threshold_shift_of_all_cells_V": {"mean": -0.246, "standard_error": 0.081, "cells": 127, "mean_from_the_stack_with_no_layer": 0.161}, "r2SCAN": {"vacuum_step_hafnia_less_silica_eV": -1.641, "slab_gap_eV": 4.369, "highest_filled_state_shares": {"Si": 0.01, "O": 0.94, "Hf": 0.01, "Sc": 0.01, "B": 0.03}, "lowest_empty_state_shares": {"Si": 0.0, "O": 0.39, "Hf": 0.6, "Sc": 0.0, "B": 0.0}, "threshold_shift_V": 0.326, "largest_force_left_eV_per_angstrom": 0.527, "dopants": {"B": {"effective_coordination_number": 2.93, "oxygen_bond_angstrom": 1.373, "share_of_its_oxygens_on_Si": 0.17, "share_of_its_oxygens_on_Hf": 0.5}, "Sc": {"effective_coordination_number": 4.76, "oxygen_bond_angstrom": 2.053, "share_of_its_oxygens_on_Si": 0.37, "share_of_its_oxygens_on_Hf": 0.48}}, "Si_O_Si_bridges": 43, "oxygens_on_one_Si": 11, "O_O_bonds": 0}, "structure_from_the_learned_potentials": {"cell_angstrom": [10.5, 10.5, 30.0], "elements": "Si Si Si Si O Si O O O O O O O O Si O Si O O O O Si Si O Si O Si Si O Si O Si O O Si O O Si Si O Si O O O Si O Si O O O O O O O O Si O O O Si O O O O O O Si O O O Si O O O O Hf Hf Hf O O Hf O Hf O Hf O O Hf O O Hf Hf O O Hf Hf O O Hf Hf O O O O Hf O O Hf O Hf O O Hf O O O O O O O Hf O O O O Hf Hf O O O O O Hf Hf O O O O O O O O Hf Hf O Sc B O Sc Sc B Sc O O O O O O O O O O O O B B Sc B O O Sc O O B", "tags": "101101010100101010011001100100000010100100011100110111110010110101011110122222222111122111122121111111221112212121212212111211212211122212122222111111111111111111111111111111", "positions_angstrom": [[5.193, 1.185, 11.36], [0.029, 0.477, 6.476], [2.35, 10.286, 12.886], [1.432, 1.132, 10.187], [0.359, 4.674, 5.837], [9.57, 2.681, 11.235], [9.82, 3.483, 7.859], [9.236, 1.226, 11.854], [0.684, 6.24, 8.047], [7.465, 2.371, 15.167], [0.181, 1.954, 5.825], [3.672, 9.9, 8.128], [10.218, 7.599, 10.181], [10.15, 7.222, 5.848], [4.445, 3.926, 9.796], [7.643, 7.976, 5.926], [10.299, 6.194, 9.408], [6.54, 6.491, 7.724], [8.519, 3.264, 5.556], [4.627, 10.398, 10.512], [3.278, 8.924, 12.68], [5.299, 6.483, 8.736], [2.772, 0.63, 7.527], [2.413, 0.204, 14.455], [8.117, 0.137, 11.467], [7.267, 3.893, 7.778], [9.726, 9.904, 8.997], [1.871, 5.076, 11.424], [4.418, 3.445, 8.228], [9.18, 8.419, 6.353], [9.658, 9.838, 5.677], [4.358, 3.107, 6.657], [4.987, 6.878, 5.645], [2.139, 1.494, 8.755], [0.234, 3.85, 13.639], [1.559, 10.446, 6.685], [2.049, 6.67, 12.029], [0.732, 6.16, 6.417], [6.57, 6.749, 6.136], [5.195, 7.989, 9.383], [3.713, 6.039, 6.308], [9.44, 8.628, 7.972], [3.912, 6.239, 7.912], [4.9, 2.614, 10.614], [4.093, 9.192, 9.546], [3.761, 5.558, 15.614], [8.556, 4.02, 8.733], [9.779, 0.637, 7.921], [6.788, 0.977, 11.278], [10.37, 4.935, 14.741], [2.232, 6.563, 5.915], [0.526, 2.403, 10.532], [5.419, 5.252, 9.803], [8.039, 9.55, 12.671], [8.51, 3.158, 10.1], [8.291, 9.391, 14.255], [7.074, 5.351, 5.485], [8.817, 5.601, 9.056], [9.611, 3.738, 12.438], [9.993, 3.36, 6.248], [0.59, 5.205, 10.45], [2.294, 0.746, 11.552], [3.708, 4.437, 5.96], [0.58, 10.205, 9.916], [3.584, 1.677, 6.568], [1.601, 4.223, 12.772], [7.146, 3.866, 6.154], [3.079, 4.476, 10.533], [2.734, 8.519, 10.047], [8.51, 9.952, 10.05], [2.906, 7.43, 13.257], [5.812, 2.971, 5.924], [1.692, 3.081, 19.314], [0.784, 6.587, 24.462], [7.788, 6.586, 24.455], [4.287, 10.468, 22.984], [6.036, 2.632, 24.085], [7.787, 10.469, 22.986], [6.037, 4.103, 22.692], [9.539, 6.631, 22.499], [9.536, 2.632, 24.091], [4.56, 7.794, 20.17], [4.032, 9.464, 19.175], [4.522, 1.854, 16.17], [0.737, 9.542, 18.356], [6.038, 6.63, 22.499], [9.537, 4.103, 22.701], [2.55, 6.952, 16.576], [4.821, 1.306, 12.932], [4.252, 5.381, 20.889], [7.937, 9.336, 19.126], [7.787, 5.217, 22.982], [7.783, 3.78, 24.512], [0.887, 5.862, 20.715], [0.787, 5.219, 22.987], [7.938, 4.074, 19.038], [9.296, 5.487, 18.728], [6.289, 5.237, 18.756], [0.643, 9.478, 15.044], [2.608, 1.67, 20.372], [3.602, 6.295, 18.192], [8.351, 3.545, 17.006], [2.533, 1.383, 22.502], [2.536, 9.356, 22.701], [9.456, 1.356, 20.41], [0.769, 0.512, 20.816], [0.731, 0.447, 16.528], [0.785, 10.47, 22.988], [6.038, 1.38, 22.502], [6.001, 6.402, 20.412], [2.533, 6.634, 22.504], [4.368, 2.542, 20.319], [4.287, 5.218, 22.983], [8.706, 6.629, 16.322], [4.288, 6.584, 24.457], [1.978, 7.644, 14.588], [9.536, 9.354, 22.696], [4.288, 3.777, 24.51], [4.05, 0.086, 20.823], [6.038, 9.352, 22.695], [5.947, 1.374, 20.26], [7.92, 0.091, 20.87], [7.844, 5.269, 20.867], [0.786, 1.337, 24.462], [9.861, 3.032, 19.349], [9.517, 6.625, 20.315], [2.536, 2.631, 24.088], [9.487, 0.253, 18.688], [7.785, 9.028, 24.512], [0.784, 9.029, 24.513], [10.263, 8.493, 16.67], [1.032, 6.152, 17.265], [2.758, 6.537, 20.129], [2.535, 7.882, 24.089], [4.287, 9.026, 24.511], [0.787, 3.78, 24.515], [7.577, 7.676, 20.158], [7.787, 1.337, 24.461], [2.162, 8.393, 19.434], [4.286, 1.335, 24.456], [2.537, 4.104, 22.698], [9.536, 1.383, 22.505], [6.037, 7.88, 24.085], [9.536, 7.881, 24.085], [2.423, 0.42, 18.689], [1.167, 8.434, 11.084], [7.316, 3.387, 16.066], [6.9, 9.013, 14.982], [9.993, 5.107, 16.673], [5.344, 5.714, 17.019], [6.647, 8.507, 16.273], [5.422, 2.526, 14.448], [0.433, 3.19, 17.238], [0.85, 9.552, 12.89], [6.23, 4.187, 16.042], [5.985, 1.828, 18.159], [5.68, 7.58, 16.5], [0.309, 2.414, 14.394], [9.378, 8.142, 14.565], [4.611, 4.178, 13.834], [7.604, 2.541, 20.292], [4.602, 10.456, 17.398], [7.44, 9.001, 17.266], [6.019, 9.981, 19.422], [9.37, 7.681, 15.95], [5.157, 1.249, 17.274], [2.84, 0.568, 16.478], [0.547, 3.128, 18.587], [2.28, 9.01, 16.811], [9.279, 0.05, 14.863], [9.752, 1.871, 15.896], [4.17, 6.484, 13.487], [9.918, 8.375, 19.436], [4.192, 5.344, 14.295]]}, "structure_after_r2SCAN": {"cell_angstrom": [10.5, 10.5, 30.0], "elements": "Si Si Si Si O Si O O O O O O O O Si O Si O O O O Si Si O Si O Si Si O Si O Si O O Si O O Si Si O Si O O O Si O Si O O O O O O O O Si O O O Si O O O O O O Si O O O Si O O O O Hf Hf Hf O O Hf O Hf O Hf O O Hf O O Hf Hf O O Hf Hf O O Hf Hf O O O O Hf O O Hf O Hf O O Hf O O O O O O O Hf O O O O Hf Hf O O O O O Hf Hf O O O O O O O O Hf Hf O Sc B O Sc Sc B Sc O O O O O O O O O O O O B B Sc B O O Sc O O B", "tags": "101101010100101010011001100100000010100100011100110111110010110101011110122222222111122111122121111111221112212121212212111211212211122212122222111111111111111111111111111111", "positions_angstrom": [[5.154, 1.107, 11.27], [0.029, 0.477, 6.476], [2.884, 10.348, 12.754], [1.429, 1.114, 10.162], [0.359, 4.674, 5.837], [9.602, 2.712, 11.263], [9.82, 3.483, 7.859], [9.211, 1.275, 11.884], [0.684, 6.24, 8.047], [7.424, 2.01, 14.71], [0.181, 1.954, 5.825], [3.672, 9.9, 8.128], [10.208, 7.614, 10.167], [10.15, 7.222, 5.848], [4.505, 3.913, 9.773], [7.643, 7.976, 5.926], [10.291, 6.207, 9.402], [6.54, 6.491, 7.724], [8.519, 3.264, 5.556], [4.79, 10.355, 10.338], [3.637, 8.858, 12.545], [5.299, 6.483, 8.736], [2.772, 0.63, 7.527], [2.67, 0.024, 14.394], [8.123, 0.173, 11.47], [7.267, 3.893, 7.778], [9.726, 9.904, 8.997], [1.941, 5.065, 11.3], [4.418, 3.445, 8.228], [9.18, 8.419, 6.353], [9.658, 9.838, 5.677], [4.358, 3.107, 6.657], [4.987, 6.878, 5.645], [2.139, 1.494, 8.755], [0.533, 3.77, 13.563], [1.559, 10.446, 6.685], [2.173, 6.642, 11.903], [0.732, 6.16, 6.417], [6.57, 6.749, 6.136], [5.242, 7.973, 9.373], [3.713, 6.039, 6.308], [9.44, 8.628, 7.972], [3.912, 6.239, 7.912], [4.939, 2.594, 10.635], [4.129, 9.149, 9.481], [3.928, 5.365, 15.274], [8.556, 4.02, 8.733], [9.779, 0.637, 7.921], [6.737, 0.978, 11.581], [11.021, 4.905, 14.686], [2.232, 6.563, 5.915], [0.519, 2.373, 10.526], [5.471, 5.242, 9.792], [8.238, 9.45, 12.519], [8.527, 3.209, 10.143], [8.486, 9.182, 14.084], [7.074, 5.351, 5.485], [8.817, 5.601, 9.056], [9.774, 3.745, 12.49], [9.993, 3.36, 6.248], [0.595, 5.208, 10.426], [2.417, 0.716, 11.38], [3.708, 4.437, 5.96], [0.571, 10.184, 9.906], [3.584, 1.677, 6.568], [1.815, 4.091, 12.579], [7.146, 3.866, 6.154], [3.103, 4.478, 10.367], [2.783, 8.493, 10.002], [8.457, 10.097, 9.989], [3.174, 7.374, 13.04], [5.812, 2.971, 5.924], [1.794, 2.622, 19.201], [0.961, 5.993, 24.067], [7.964, 5.992, 24.06], [4.464, 9.874, 22.589], [6.213, 2.038, 23.69], [7.963, 9.875, 22.591], [6.213, 3.509, 22.297], [9.715, 6.037, 22.104], [9.712, 2.038, 23.696], [4.78, 7.297, 19.79], [4.248, 8.902, 18.702], [4.695, 1.743, 16.037], [1.006, 9.115, 18.23], [6.214, 6.036, 22.104], [9.714, 3.509, 22.305], [2.61, 6.63, 16.326], [4.416, 0.917, 12.762], [4.385, 4.86, 20.482], [8.186, 8.78, 18.792], [7.964, 4.623, 22.586], [7.959, 3.186, 24.117], [1.029, 5.286, 20.36], [0.964, 4.625, 22.592], [7.964, 3.451, 18.636], [9.327, 4.905, 18.371], [6.429, 4.751, 18.346], [0.891, 9.317, 14.736], [2.866, 1.18, 20.064], [3.868, 5.986, 17.795], [8.581, 3.06, 16.519], [2.71, 0.789, 22.107], [2.712, 8.762, 22.306], [9.635, 0.837, 20.048], [0.935, -0.133, 20.371], [1.017, 0.056, 16.377], [0.961, 9.876, 22.592], [6.215, 0.786, 22.106], [6.142, 5.873, 20.027], [2.709, 6.04, 22.108], [4.612, 2.009, 19.893], [4.463, 4.624, 22.588], [9.09, 6.297, 16.029], [4.465, 5.99, 24.062], [2.269, 7.563, 14.393], [9.712, 8.76, 22.3], [4.464, 3.183, 24.115], [4.3, -0.456, 20.43], [6.214, 8.758, 22.3], [6.158, 0.777, 19.906], [8.11, -0.459, 20.497], [7.972, 4.673, 20.475], [0.962, 0.743, 24.067], [9.965, 2.512, 18.972], [9.659, 6.042, 19.93], [2.713, 2.037, 23.692], [9.682, -0.262, 18.352], [7.962, 8.434, 24.117], [0.96, 8.435, 24.118], [10.833, 7.996, 16.293], [1.326, 5.718, 17.424], [2.868, 6.017, 19.71], [2.712, 7.288, 23.694], [4.464, 8.432, 24.116], [0.963, 3.186, 24.12], [7.766, 7.114, 19.789], [7.963, 0.743, 24.066], [2.352, 7.952, 19.324], [4.462, 0.741, 24.061], [2.713, 3.51, 22.303], [9.712, 0.789, 22.11], [6.213, 7.286, 23.69], [9.712, 7.287, 23.69], [2.673, 0.02, 18.424], [1.214, 8.434, 11.034], [7.499, 3.02, 15.613], [7.054, 8.771, 14.712], [10.307, 4.775, 16.559], [5.534, 5.437, 16.654], [6.924, 8.221, 15.994], [5.48, 2.37, 14.262], [0.731, 2.832, 17.032], [1.235, 9.541, 12.738], [6.473, 3.916, 15.647], [6.401, 1.584, 17.847], [5.941, 7.353, 16.337], [0.516, 2.314, 14.287], [9.59, 7.938, 14.316], [4.723, 3.979, 13.502], [7.796, 1.992, 20.018], [4.908, 10.298, 17.15], [7.896, 8.599, 16.862], [6.262, 9.442, 18.978], [9.748, 7.343, 15.633], [5.443, 1.077, 17.028], [3.102, 0.315, 16.362], [0.723, 2.698, 18.379], [2.858, 8.599, 16.893], [9.49, -0.179, 14.718], [10.074, 1.558, 15.77], [4.382, 6.326, 13.173], [10.119, 7.808, 19.074], [4.348, 5.173, 13.951]]}, "run_times": ["melt and quench of 2 cells with the learned potential PET-MAD, 64 runs (174 atoms): 3,039 to 5,379 s each on 4 vCPUs (AMD EPYC).", "r²SCAN relaxation, 127 runs (174 atoms): 98 to 826 s each on 16 vCPUs (AMD EPYC, Intel Xeon).", "HSE06 single point, 4 runs (174 atoms): 584 to 919 s each on 16 vCPUs (AMD EPYC, Intel Xeon)."]}